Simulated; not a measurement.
{"formula": "HfNiRhZn", "space_group": "F-43m", "property": "optical response and colour of a metal", "method": {"name": "r²SCAN", "program": "dft", "known_error": "In our tests on 21 metals, its reflectance near 633 nm missed the measured one by 4 percentage points in the median, but by 19 to 28 in copper, TiN and AuAl₂, and in an earlier test by 38 in VN."}, "notes": ["The spectrum is that of independent particles, without local fields or spin–orbit coupling. The free electrons' damping isn't calculated, but taken as 0.1 eV. The transitions between bands are smeared by 0.1 eV, and their lifetimes, which would smooth peaks and dips, are left out.", "A reflectance is a flat surface's at normal incidence, and the colour is that of its mirror reflection in daylight. They and ε are means over polarisations. The film is free-standing and has that mean ε, and the sunlight is AM1.5G. The sphere is far smaller than the wavelength, and a value for a range is a mean over photon energy. The dip is the lowest clear local minimum from 390 to 750 nm, and its place is only rough.", "The lowest plasmon is taken as the first energy at which ε₁ rises through zero with an ε₂ under 2, or under 5 if that zero is sharp. The strongest peak of energy loss can lie far higher. Over 8 eV ε₁ often grazes zero, so the plasmon can be many eV wide, and another zero could have counted. Its energy hasn't been tested against measurement."], "structure": {"cell": {"a": 6.143}, "sites": [["Hf", "4a", 0, 0, 0], ["Ni", "4c", 0.25, 0.25, 0.25], ["Rh", "4d", 0.75, 0.75, 0.75], ["Zn", "4b", 0.5, 0.5, 0.5]], "relaxed_in": "r²SCAN", "starting_structure": "a calculated one from the Open Quantum Materials Database"}, "values": {"unscreened_plasma_energy_of_free_electrons_eV": 5.28, "lowest_plasmon_eV": 14.74, "interband_onset_eV": null, "reflectance_percent": {"450 nm": 42, "550 nm": 43, "633 nm": 37, "650 nm": 39}, "permittivity_at_633_nm": {"ε1": 2.0, "ε2": 9.1}, "dip_in_reflectance": {"wavelength_nm": 610, "reflectance_percent": 35}, "interband_ε2": {"0.5 eV": 41, "0.75 eV": 21, "1 eV": 33, "1.25 eV": 20, "1.5 eV": 15, "2 eV": 8.8, "3 eV": 16, "5 eV": 13}, "colour_CIELAB": {"L*": 70, "a*": -5, "b*": -2, "C*": 6}, "sunlight_absorbed_by_an_opaque_piece_percent": 44, "daylight_through_a_10_nm_film_percent": 34, "absorption_of_a_small_sphere_in_water_um2_per_um3": {"400 to 700 nm": 15, "700 to 1350 nm": 7.6}, "mean_interband_ε2_from_800_to_2500_nm": 24}, "ground_state": {"method": "r²SCAN", "program": "dft", "energy_above_hull_meV_per_atom": 71, "magnetic_order": "none"}, "notes_on_the_results": {"notes": ["The mean ε₁ first rises through zero at 1.88 eV, but with an ε₂ of 9.3 that is too damped to count as a plasmon. The lowest zero that is sharp, or has little loss, is the plasmon at 14.74 eV.", "Up to 8 eV, the mean ε₂ of the transitions between bands has local peaks of 34 at 1.0 eV and 16 at 3.0 eV. It is already over 1 at 0.3 eV, the lowest energy that is looked at, so no onset is given. A clear window, in which it stays under 1 just above the plasmon, is looked for only where the plasmon lies under 5 eV.", "Between 0.5 and 5 eV, a small sphere of it in water absorbs with its most prominent peak at 1.84 eV, where its cross-section for each volume is 19 μm² per μm³ and ε is −1.1 + 9.5i. By 5 eV that cross-section has risen further, to 39. The sphere's plasmon needs ε₁ near −3.5 and a small ε₂."]}, "run_times": {"this_property": ["r²SCAN single point with independent-particle optics (4 atoms, 1,024 k-points, 72 bands, k·p interpolation between the k-points): 38 s on 4 vCPUs (Intel Xeon)."]}}